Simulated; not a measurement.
{"formula": "Cs4Ge(P2Se6)2", "space_group": "Pca2_1", "property": "relaxed structure and ground state", "method": {"name": "rVV10", "program": "VASP 6.6.1", "in_general": "The crystal is relaxed with density functional theory in VASP, a plane-wave PAW code, using rVV10, a nonlocal van der Waals functional, with spin. DFT starts from a learned potential's guess (PET-MAD or PET-OMat) where that lies near the starting structure, and from the starting structure too where the guess goes far. A few collinear magnetic orders are tried wherever a moment survives, and the relaxation keeps the starting symmetry unless such an order lowers it. All this is at 0 K, for perfectly ordered crystals, without zero-point energy, spin–orbit coupling or a Hubbard U. VASP gives the energies, forces and stresses, and our own optimiser moves the atoms and the cell, with the stress corrected for the finite cutoff."}, "values": {"volume_Å3_per_atom": 31.96, "density_g_per_cm3": 4.15, "formation_energy_eV_per_atom": -0.552, "band_gap_eV": 0.9, "least_direct_gap_eV": 0.9, "magnetic_order": "none"}, "structure": {"cell": {"a": 14.412, "b": 7.511, "c": 24.805}, "sites": [["Cs", "4a", 0.0321, 0.2319, 0], ["Cs", "4a", 0.1192, 0.2807, 0.3936], ["Cs", "4a", 0.1663, 0.675, 0.1297], ["Cs", "4a", 0.1861, 0.7053, 0.7668], ["Ge", "4a", 0.0829, 0.1526, 0.6918], ["P", "4a", 0.0422, 0.7358, 0.3055], ["P", "4a", 0.1062, 0.2142, 0.8397], ["P", "4a", 0.1115, 0.3407, 0.5571], ["P", "4a", 0.2122, 0.1056, 0.5744], ["Se", "4a", 0.0156, 0.7492, 0.0173], ["Se", "4a", 0.0534, 0.9615, 0.2394], ["Se", "4a", 0.0543, 0.4793, 0.263], ["Se", "4a", 0.0755, 0.441, 0.645], ["Se", "4a", 0.1093, 0.9184, 0.6258], ["Se", "4a", 0.1084, 0.9583, 0.8809], ["Se", "4a", 0.1414, 0.452, 0.8859], ["Se", "4a", 0.1387, 0.7893, 0.3706], ["Se", "4a", 0.1753, 0.1866, 0.1289], ["Se", "4a", 0.1919, 0.5528, 0.5189], ["Se", "4a", 0.2023, 0.2061, 0.7603], ["Se", "4a", 0.2472, 0.9886, 0.497]], "relaxed_in": "rVV10", "starting_structure": "a measured one from the Crystallography Open Database", "before_relaxation": {"space_group": "Pca2_1", "cell": {"a": 14.327, "b": 7.62, "c": 24.63}, "sites": [["Cs", "4a", 0.0363, 0.2344, 0], ["Cs", "4a", 0.1244, 0.2697, 0.3919], ["Cs", "4a", 0.1746, 0.6824, 0.1248], ["Cs", "4a", 0.1786, 0.7171, 0.7658], ["Ge", "4a", 0.0769, 0.171, 0.6918], ["P", "4a", 0.0463, 0.7279, 0.3031], ["P", "4a", 0.0986, 0.227, 0.8364], ["P", "4a", 0.107, 0.3333, 0.557], ["P", "4a", 0.2048, 0.1121, 0.5775], ["Se", "4a", 0.016, 0.7567, 0.0166], ["Se", "4a", 0.0549, 0.942, 0.2383], ["Se", "4a", 0.0585, 0.4813, 0.2611], ["Se", "4a", 0.0685, 0.4373, 0.6419], ["Se", "4a", 0.1035, 0.9426, 0.6289], ["Se", "4a", 0.1048, 0.9812, 0.8769], ["Se", "4a", 0.1333, 0.4567, 0.8819], ["Se", "4a", 0.1405, 0.7816, 0.3674], ["Se", "4a", 0.1859, 0.1972, 0.1306], ["Se", "4a", 0.1874, 0.5293, 0.5173], ["Se", "4a", 0.1914, 0.2223, 0.7592], ["Se", "4a", 0.2369, 0.982, 0.5041]]}}, "measured": ["The calculation began from the structure of COD 4119043 (Morris et al., Journal of the American Chemical Society, 2012, doi:10.1021/ja309386e)."], "notes_on_the_results": {"notes": ["Relaxed Cs₄Ge(P₂Se₆)₂: space group Pca2_1, 84 atoms in the primitive cell, 31.96 Å³ per atom, 4.15 g/cm³", "Neighbours: Cs1 and Cs2 have 10 Se at 3.64 to 4.35 Å [2 more Se at 4.61 to 4.67 Å]. Cs3 has 10 Se at 3.55 to 4.23 Å, 1 Cs at 4.02 Å and 1 Ge at 4.12 Å [2 more Se at 5.01 to 5.15 Å]. Cs4 has 11 Se at 3.57 to 4.32 Å, 1 Cs at 4.02 Å and 1 Ge at 4.12 Å. Ge has 4 Se (1 at 2.43, 2 at 2.45 and 1 at 2.46 Å) [GeSe₄ tetrahedron, angles 101 to 120°]. P1, P2, P3 and P4 have 3 Se at 2.17 to 2.41 Å and 1 P at 2.33 Å. Se1, Se3 and Se8 have 1 P at 2.17 to 2.20 Å and 4 Cs at 3.58 to 4.11 Å. Se2, Se4 and Se5 have 1 P at 2.36 to 2.41 Å, 1 Ge at 2.43 to 2.46 Å (P–Se–Ge 92 to 98°) and 3 Cs at 3.61 to 4.32 Å. Se6, Se9 and Se10 have 1 P at 2.18 to 2.20 Å and 3 Cs at 3.55 to 3.86 Å. Se7 has 1 P at 2.18 Å and 4 Cs (3 at 3.57 to 3.69 and 1 at 4.26 Å). Se11 has 1 P at 2.41 Å, 1 Ge at 2.45 Å (P–Se–Ge 100°) and 3 Cs (1 at 3.76, 1 at 3.77 and 1 at 4.23 Å). Se12 has 1 P at 2.17 Å and 4 Cs at 3.67 to 4.35 Å. The shortest Cs–P distance is 3.93 Å.", "Formation energy: −0.552 eV per atom, from bcc Cs (space group Im-3m), Ge (space group Fd-3m), black P (space group Cmce; measured enthalpies usually start from red P or else from white P, which lies higher) and trigonal Se (space group P3_121).", "Magnetism: no moments survive from a start with parallel spins.", "Band gap (rVV10): 0.90 eV, direct, at Γ."]}, "run_times": {"this_calculation": ["The learned potential PET-MAD, first guess at the structure, which DFT may not use (84 atoms): 18 s on 4 vCPUs (Intel Xeon).", "VASP, rVV10 single point, 2 runs (84 atoms): 26 min (8 k-points) and 28 min (4 k-points, spin-polarised, light settings) on 32 vCPUs (AMD EPYC).", "The learned potential PET-OMat, finite-difference Hessian to precondition DFT's relaxation, 2 runs (84 atoms): 21 to 44 s each on 4 vCPUs.", "VASP, rVV10 relaxation, 2 runs (84 atoms): 51 min (6 k-points, 3 steps) and 2.8 h (4 k-points, 10 steps) on 32 vCPUs (AMD EPYC).", "VASP, rVV10 single point with band energies (84 atoms, 8 k-points, bands at 41 k-points): 1.9 h on 32 vCPUs (AMD EPYC).", "Together these used 206 vCPU-hours."]}}